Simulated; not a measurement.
{"formula": "Ni6Co3S8", "space_group": "Imm2", "property": "relaxed structure and formation energy", "method": {"name": "r²SCAN", "program": "dft", "known_error": "On magnetic metals in our tests, it missed measured formation enthalpies by 0.08 eV per atom and volumes by 2% on average. Its competing phases and elements may have used any of our builds. Put on one zero, their energies agreed within 0.13 meV per atom in nine of ten, but about one magnetic run in fifty ended in another state."}, "notes": ["A learned potential took the relaxation's first steps, and DFT finished it. No distortion of lower symmetry was looked for, except any that an order of spins or orbitals brings, so the crystal may be unstable against one.", "The hull is built from a list of measured and predicted phases of these elements, in the same method. Most of those were relaxed by a learned potential and then loosely by DFT, which in a few left the potential's cell as it was.", "In our tests the cohesive energies of 22 transition metals missed by 0.4 eV per atom on average, and a compound carries its elements' errors in proportion.", "The states at the Fermi level are averaged over about 0.1 eV.", "A label such as Ni1 counts that element's sites, in the structure's order.", "Our list of phases has no other structure of this formula, so none was compared.", "The relaxed crystal is itself among the listed phases, one from the Materials Project.", "r²SCAN can give a metal moments that are too large, or that the real one lacks, and can choose the wrong order."], "caution": "Some of these results are doubtful; see the notes after them.", "values": {"formation_energy_eV_per_atom": -0.457, "energy_above_hull_meV_per_atom": 22, "cohesive_energy_eV_per_atom": 4.32, "band_gap_eV": 0.0, "states_at_fermi_level_per_eV_per_atom": 0.63, "unenhanced_sommerfeld_coefficient_mJ_per_K2_per_mol_of_atoms": 1.48, "density_g_per_cm3": 5.3, "volume_Å3_per_atom": 14.46, "magnetic_order": "ferrimagnetic", "kind_of_order_is_decided_in_this_method": false, "net_moment_μB_per_formula_unit": 1.84, "dimensions_of_bonding": 3, "is_polar": true, "nearest_neighbours_Å": {"Co–S": 2.12, "Ni–S": 2.12}, "neighbours": {"Ni1": "4 S (1 at 2.12, 1 at 2.21 and 2 at 2.22 Å), 1 Co at 2.51 Å and 2 Ni at 2.52 Å [NiS₄ tetrahedron]", "Ni2": "4 S (1 at 2.12, 2 at 2.21 and 1 at 2.22 Å), 2 Co at 2.51 Å and 1 Ni at 2.51 Å [NiS₄ tetrahedron]", "Ni3": "4 S (1 at 2.15, 1 at 2.22 and 2 at 2.23 Å) and 3 Ni (1 at 2.51 and 2 at 2.52 Å) [NiS₄ tetrahedron]", "Co1": "6 S (1 at 2.37, 4 at 2.40 and 1 at 2.45 Å) [CoS₆ octahedron]", "Co2": "4 S (1 at 2.12, 2 at 2.19 and 1 at 2.21 Å) and 3 Ni at 2.51 Å [CoS₄ tetrahedron]", "S1": "3 Co (2 at 2.21 and 1 at 2.45 Å) and 2 Ni at 2.22 Å", "S2": "4 Ni (2 at 2.21 and 2 at 2.22 Å) and 1 Co at 2.37 Å", "S3": "4 Ni at 2.12 Å", "S4": "2 Co at 2.12 Å and 2 Ni at 2.15 Å", "S5": "2 Co at 2.19 and 2.40 Å and 3 Ni (1 at 2.21, 1 at 2.22 and 1 at 2.23 Å)"}, "shortest_distances_of_other_pairs_Å": {"Co–Co": 3.5}, "lowest_mixture_of_other_formulas": [{"formula": "Ni3S2", "space_group": "R32", "share_of_atoms": 0.515, "formation_energy_eV_per_atom": -0.432, "structure_is_from": "the Materials Project"}, {"formula": "NiCo2S4", "space_group": "Fd-3m", "share_of_atoms": 0.309, "formation_energy_eV_per_atom": -0.539, "structure_is_from": "the Materials Project"}, {"formula": "CoS", "space_group": "F-43m", "share_of_atoms": 0.176, "formation_energy_eV_per_atom": -0.51, "structure_is_from": "our own calculations"}], "energy_above_that_mixture_meV_per_atom": 22}, "structure": {"cell": {"a": 7.028, "b": 7.025, "c": 9.96}, "sites": [["Ni", "4c", 0.2541, 0, -0.0008], ["Ni", "4d", 0, 0.2534, 0.2523], ["Ni", "4d", 0, 0.2539, 1], ["Co", "2a", 0, 0, 0.6307], ["Co", "4c", 0.251, 0, 0.2516], ["S", "2a", 0, 0, 0.3847], ["S", "2a", 0, 0, 0.8681], ["S", "2b", 0, 0.5, 0.3754], ["S", "2b", 0, 0.5, 0.8724], ["S", "8e", 0.2394, 0.2426, 0.6279]], "relaxed_in": "r²SCAN", "before_relaxation": {"source": "a calculated one from the Materials Project", "space_group": "Imm2", "cell": {"a": 7.012, "b": 7.02, "c": 9.933}, "sites": [["Ni", "4c", 0.2516, 0, 0], ["Ni", "4d", 0, 0.2515, 0.2517], ["Ni", "4d", 0, 0.2544, 0.9993], ["Co", "2a", 0, 0, 0.6292], ["Co", "4c", 0.2499, 0, 0.2518], ["S", "2a", 0, 0, 0.3875], ["S", "2a", 0, 0, 0.8631], ["S", "2b", 0, 0.5, 0.3758], ["S", "2b", 0, 0.5, 0.8712], ["S", "8e", 0.2352, 0.2403, 0.6283]]}}, "notes_on_the_results": {"notes": ["Through its 4 S, Ni1 shares edges with 2 Ni and 1 Co, and corners with 6 Ni (Ni–S–Ni 107 to 110°) and 3 Co. Through its 4 S, Ni2 shares edges with 1 Ni and 2 Co, and corners with 6 Ni (Ni–S–Ni 107 to 110°) and 3 Co. Through its 4 S, Ni3 shares edges with 3 Ni, and corners with 2 Ni (Ni–S–Ni 107°) and 7 Co. Through its 6 S, Co1 shares corners with 18 Ni and 6 Co (Co–S–Co 127°). Through its 4 S, Co2 shares edges with 3 Ni, and corners with 4 Ni and 5 Co (Co–S–Co 106 to 127°).", "The formation energy is relative to ferromagnetic fcc Ni, ferromagnetic fcc Co (lower in r²SCAN than its usual form) and orthorhombic S₈.", "The magnetic order is undecided, since most of the net moment is that of Co spins, alone or in chains or layers, on which the other spins' couplings largely cancel, and no order was obtained that differs only in that these alternate."]}, "run_times": {"relaxation_and_ground_state": ["r²SCAN single point (17 atoms, 48 k-points, spin-polarised): 5.5 min on 4 vCPUs (AMD EPYC).", "r²SCAN single point (17 atoms, 180 k-points, spin-polarised, light settings): 4.1 min on 16 vCPUs (AMD EPYC).", "r²SCAN relaxation, 3 runs (17 atoms, spin-polarised): from 40 s (5×5×5 k-mesh, 7 steps) to 63 s (180 k-points, 5 steps) on 16 vCPUs (AMD EPYC), summing to 2.5 min.", "r²SCAN single point (17 atoms, 200 k-points, light settings): 25 s on 4 vCPUs (AMD EPYC).", "r²SCAN single point, 23 runs (17 atoms, spin-polarised): from 13 s to 1.8 min (both of those: 200 k-points, light settings) on 16 vCPUs (AMD EPYC), summing to 14 min.", "r²SCAN single point with band energies (17 atoms, 7×7×7 k-mesh, bands at 268 k-points, spin-polarised): 73 s on 16 vCPUs (AMD EPYC).", "Together these used 6.1 vCPU-hours."]}}